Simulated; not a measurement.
{"formula": "HfTaCr", "space_group": "Imma", "property": "altermagnetism and spin splitting", "method": {"name": "r²SCAN", "program": "The DFT code and BoltzTraP2 26.3.1", "known_error": "Its classing of a given order agreed with a second analysis for all 137 antiferromagnets in our tests, and r²SCAN overstated the largest splitting by 40% in the one metal that we set against photoemission (Yang et al., arXiv:2405.12575)."}, "notes": ["The remaining notes are on the crystal's structure and ground state.", "r²SCAN puts the magnetic metals Cr, Fe and Co too low in energy beside many of their compounds, so one that has been made can seem unstable, most of all where that element is among its competing phases.", "r²SCAN can give a metal moments that are too large, or that the real one lacks, and can choose the wrong order."], "values": {"is_altermagnet": true, "largest_spin_moment_within_a_sphere_μB": 2.17, "wave_type": "d", "mean_splitting_in_the_top_1_eV_of_filled_states_eV": 0.145, "mean_splitting_in_the_bottom_1_eV_of_empty_states_eV": 0.14, "largest_splitting_in_those_filled_states_eV": 0.866, "largest_spin_polarisation_of_a_current_percent": 22, "is_clearly_below_other_sorts_of_order": null, "best_other_order_less_best_altermagnet_meV_per_magnetic_atom": 7.3}, "structure": {"cell": {"a": 5.233, "b": 5.535, "c": 7.397}, "sites": [["Hf", "4e", 0, 0.25, 0.6243], ["Ta", "4a", 0, 0, 0], ["Cr", "4c", 0.25, 0.25, 0.25]], "relaxed_in": "r²SCAN", "starting_structure": "a guess, made by putting other elements into a structure that a learned potential had relaxed, and scaling its cell"}, "ground_state": {"method": "r²SCAN", "program": "dft", "energy_above_hull_meV_per_atom": 65, "magnetic_order": "antiferromagnetic"}, "notes_on_the_results": {"notes": ["In the calculated order, spins are opposed in all of the Cr–Cr pairs at 2.62 Å. The real crystal's pattern can be another.", "It is an altermagnet, of d-wave type. No translation or inversion takes one spin's atoms to the other's, but a twofold rotation does. So the two spins' bands are split, with a sign that changes across two surfaces through Γ. Of the orders that were searched, the best that isn't an altermagnet lies 7.3 meV per Cr higher. An order that alternates from cell to cell is no altermagnet. For each of the 4 distinct ways to double the cell, the one that is most like this order was also run, with no atom moved from this order's own relaxed structure. The lowest of those, which alternates across the (001) planes, lies 8.5 meV per Cr higher. The energy that is given for the best other order counts the lowest of the doubled cells too.", "The splittings leave out spin–orbit coupling, and are between each band and the same band of the other spin at its k-point. A mean splitting is over a mesh of 1,009 k-points that is skewed to keep off the planes where symmetry allows no splitting. The largest splitting found in the top 1 eV of the filled states is 0.87 eV, between −1.40 and −0.53 eV from the Fermi level, at a point near k = (0.27, 0.01, 0.67). Bands are paired in order of energy, which understates a splitting where they cross. By BoltzTraP2, at 300 K and with one relaxation time for both spins, a current is polarised by up to 22%, one way roughly along [1 0 1] and the other way roughly along [1 0 −1]. Here k is in the reciprocal axes of the conventional cell."]}, "run_times": {"this_property": ["r²SCAN single point with band energies (6 atoms, 1,024 k-points, bands at 504 k-points, spin-polarised): 29 s on 16 vCPUs (AMD EPYC).", "BoltzTraP2, band interpolation and Boltzmann transport for one spin (6 atoms, 7 bands, 531 irreducible k-points): 4 s on 16 vCPUs (Intel Xeon).", "r²SCAN single point, 2 runs (spin-polarised): 20 s (6 atoms, 384 k-points) and 55 s (12 atoms, 192 k-points) on 4 vCPUs (AMD EPYC).", "r²SCAN single point, 3 runs (12 atoms, 192 k-points, spin-polarised): 18 to 31 s each on 16 vCPUs (AMD EPYC), summing to 80 s.", "Together these used 35 vCPU-minutes."]}}